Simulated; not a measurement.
{"formula": "Tl3ZnBr5", "space_group": "I4/mcm", "property": "electric field gradients and quadrupole couplings", "method": {"name": "r²SCAN+rVV10", "program": "dft", "known_error": "In our tests on 74 crystals, 83 quadrupole couplings of various elements lay typically 10% from the measured ones, and within 25% four times in five, though small ones can be far off."}, "notes": ["The gradients are for atoms at rest. Vzz is the tensor's principal value of largest size. A coupling is the size of eQVzz/h, for the isotope's tabulated quadrupole moment Q (Stone, IAEA, INDC(NDS)-0833, 2021). A site's number counts its element's sites in the structure's order.", "Spin–orbit coupling is left out, which can move the gradients at and beside Tl. In our tests it moved some heavy elements' by next to nothing, and Bi's in Bi₂Se₃ by over half.", "We haven't compared a gradient at Tl1 and Tl2 with measurement, so the known error doesn't cover it.", "The remaining notes are on the crystal's structure and ground state.", "Without spin–orbit coupling, the gap in r²SCAN+rVV10 of a halide of Tl or Pb is typically about 10% too narrow.", "With spin–orbit coupling a gap in r²SCAN+rVV10 is usually too narrow, so it needn't be nearer the real one than the gap without."], "values": {"sites": {"Tl1": {"Vzz_1e21_V_per_m2": 1.24, "asymmetry": 0.0}, "Tl2": {"Vzz_1e21_V_per_m2": -10.0, "asymmetry": 0.27}, "Zn": {"Vzz_1e21_V_per_m2": -1.06, "asymmetry": 0.0, "isotope": "67Zn", "quadrupole_coupling_size_MHz": 3.14, "highest_NQR_line_MHz": 0.941}, "Br1": {"Vzz_1e21_V_per_m2": -5.61, "asymmetry": 0.0, "Vzz_axis": "along c", "isotope": "79Br", "quadrupole_coupling_size_MHz": 41.8, "highest_NQR_line_MHz": 20.9}, "Br2": {"Vzz_1e21_V_per_m2": 21.7, "asymmetry": 0.08, "Vzz_axis": "towards a neighbouring Zn", "isotope": "79Br", "quadrupole_coupling_size_MHz": 162, "highest_NQR_line_MHz": 80.9}}}, "structure": {"cell": {"a": 8.547, "c": 15.132}, "sites": [["Tl", "4a", 0, 0, 0.25], ["Tl", "8h", 0.151, 0.651, 0], ["Zn", "4b", 0, 0.5, 0.25], ["Br", "4c", 0, 0, 0], ["Br", "16l", 0.1572, 0.6572, 0.3472]], "relaxed_in": "r²SCAN+rVV10", "starting_structure": "a calculated one from the Alexandria database"}, "ground_state": {"method": "r²SCAN+rVV10", "program": "dft", "energy_above_hull_meV_per_atom": 0, "magnetic_order": "none"}, "notes_on_the_results": {"notes": ["By Löwdin's projections, Br1's p orbital along the axis of Vzz holds 1.86 electrons, and the two across it 1.77 each on average; Br2's p orbital along the axis of Vzz holds 1.75 electrons, and the two across it 1.86 each on average. These counts move charge from anions to cations, so they compare only between sites with like neighbours, and to about 0.03 electron. In our tests an imbalance of under 0.2 electron followed the gradient poorly."]}, "run_times": {"this_property": ["r²SCAN+rVV10 single point with electric field gradients (18 atoms, 75 k-points): 45 s on 4 vCPUs (Intel Xeon).", "r²SCAN+rVV10 single point (18 atoms, 75 k-points): 57 s on 4 vCPUs (Intel Xeon).", "Together these used 6.8 vCPU-minutes."]}}